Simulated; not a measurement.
{"formula": "Cu2NiS4", "space_group": "Imma", "property": "electric field gradients and quadrupole couplings", "method": {"name": "r²SCAN", "program": "our DFT code", "known_error": "In our tests on 74 crystals, 83 quadrupole couplings of various elements lay typically 10% from the measured ones, and within 25% four times in five, though small ones can be far off."}, "notes": ["The gradients are for atoms at rest. Vzz is the tensor's principal value of largest size. A coupling is the size of eQVzz/h, for the isotope's tabulated quadrupole moment Q (Stone, IAEA, INDC(NDS)-0833, 2021). A site's number counts its element's sites in the structure's order.", "The gradient at Ni is less sure than the known error says. In our repeats of gradients over 0.3 × 10²¹ V/m² that passed our other checks, our DFT code's and VASP's sizes differed by over a quarter at 17 of 48 sites of Ni and 12 of 44 of Ir, against 4% of all others."], "caution": "Some of these results are doubtful; see the notes after them.", "structure": {"cell": {"a": 6.685, "b": 6.74, "c": 9.928}, "sites": [["Cu", "4c", 0.25, 0.25, 0.25], ["Cu", "4e", 0, 0.25, 0.6369], ["Ni", "4a", 0, 0, 0], ["S", "8h", 0, 0.0161, 0.2294], ["S", "8i", 0.2299, 0.25, 0.0008]], "relaxed_in": "r²SCAN", "starting_structure": "a calculated one from the Alexandria database"}, "values": {"sites": {"Cu1": {"Vzz_1e21_V_per_m2": -3.73, "asymmetry": 0.21, "Vzz_axis": "along c (towards a neighbouring S)", "isotope": "63Cu", "quadrupole_coupling_size_MHz": 19.9, "highest_NQR_line_MHz": 10.0}, "Cu2": {"Vzz_1e21_V_per_m2": -1.52, "asymmetry": 0.69, "Vzz_axis": "along a", "isotope": "63Cu", "quadrupole_coupling_size_MHz": 8.08, "highest_NQR_line_MHz": 4.35}, "Ni": {"Vzz_1e21_V_per_m2": -2.31, "asymmetry": 0.29, "isotope": "61Ni", "quadrupole_coupling_size_MHz": 9.05, "highest_NQR_line_MHz": 4.59}, "S1": {"Vzz_1e21_V_per_m2": 2.79, "asymmetry": 0.66, "isotope": "33S", "quadrupole_coupling_size_MHz": 4.67, "highest_NQR_line_MHz": 2.5}, "S2": {"Vzz_1e21_V_per_m2": -5.74, "asymmetry": 0.12, "isotope": "33S", "quadrupole_coupling_size_MHz": 9.64, "highest_NQR_line_MHz": 4.83}}}, "ground_state": {"method": "r²SCAN", "program": "our DFT code", "energy_above_hull_meV_per_atom": 89, "magnetic_order": "none"}, "notes_on_the_results": {"notes": ["By Löwdin's projections, Cu1's d orbitals hold 9.49 electrons, and dxy + dx²−y² − (dxz + dyz)/2 − dz² is −0.16, with z along the axis of Vzz; Cu2's d orbitals hold 9.62 electrons, and dxy + dx²−y² − (dxz + dyz)/2 − dz² is −0.03, with z along the axis of Vzz. These counts move charge from anions to cations, so they compare only between sites with like neighbours, and to about 0.03 electron. A positive imbalance makes Vzz more positive, but uneven p orbitals, which aren't counted, often outweigh it.", "At Ni, S1 and S2, a coarser mesh of k-points may change the gradient by up to a quarter, or by 0.04 × 10²¹ V/m² where it is small."]}, "run_times": {"this_property": ["Our DFT code, r²SCAN single point with electric field gradients, 2 runs (14 atoms): 7 s (432 k-points) and 15 s (10×10×10 k-mesh) on 16 vCPUs.", "Our DFT code, r²SCAN single point (14 atoms, 432 k-points): 14 s on 16 vCPUs (Intel Xeon).", "Together these used 9.6 vCPU-minutes."]}}